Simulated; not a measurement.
{"formula": "K3PmSm2Se6", "space_group": "C2/m", "property": "effective masses", "method": {"name": "r²SCAN+rVV10 without spin–orbit coupling or phonons, as the bare bands' conductivity masses, averaged over each edge's carriers at 300 K", "program": "Our DFT code and BoltzTraP2 26.3.1", "known_error": "We have no test with 4f electrons in the core, and in our tests against HSE06 with spin–orbit coupling, r²SCAN's mean masses were 8% off for the electrons of 12 semiconductors and 13% off for the holes of nine, which were mostly too light."}, "notes": ["A carrier's mass is the harmonic mean over directions.", "The distance to the next band is the least at one k-point, among the states within 0.1 eV of the edge.", "Real 4f levels, which are left out, can lie within the gap, and then take the place of a band edge.", "Coordinates of k are in the reciprocal axes of the conventional cell.", "The remaining notes are on the crystal's structure and ground state.", "Pm and Sm are calculated as trivalent, with their 4f electrons held in the core, so those moments and levels are left out. Their PAW files are pslibrary's, regenerated with an added f projector that was set by agreement with VASP.", "Sm's empty 4f level may really lie below the conduction band, and narrow the gap.", "The gap in r²SCAN+rVV10 is usually too narrow, unless a real 4f level lies inside it."], "values": {"electron_mass_mₑ": 0.52, "electron_masses_by_direction_mₑ": {"along b": 0.46, "along a": 0.46, "normal to the ab plane": 0.72}, "electron_density_of_states_mass_mₑ": 1.3, "effective_density_of_conduction_states_at_300_K_per_cm3": 3.8e+19, "conduction_bottom_at": "zone-boundary point k = (0, 1, 0)", "distance_to_the_next_conduction_band_eV": 0.37, "hole_mass_mₑ": 0.72, "hole_masses_by_direction_mₑ": {"along b": 0.52, "along a": 0.53, "normal to the ab plane": 2.7}, "hole_density_of_states_mass_mₑ": 1.4, "effective_density_of_valence_states_at_300_K_per_cm3": 4e+19, "valence_top_at": "Γ", "distance_to_the_next_valence_band_eV": 0.0}, "structure": {"cell": {"a": 7.385, "b": 12.789, "c": 7.955, "beta": 108.03}, "sites": [["K", "2a", 0, 0, 0], ["K", "4g", 0, 0.3336, 0], ["Pm", "2d", 0, 0.5, 0.5], ["Sm", "4h", 0, 0.1667, 0.5], ["Se", "4i", 0.2359, 0, 0.7121], ["Se", "8j", 0.2383, 0.3326, 0.7123]], "relaxed_in": "r²SCAN+rVV10", "starting_structure": "a calculated one from the Alexandria database"}, "ground_state": {"method": "r²SCAN+rVV10", "program": "our DFT code", "energy_above_hull_meV_per_atom": 0, "magnetic_order_without_4f_moments": "none"}, "notes_on_the_results": {"notes": ["Two bands meet at the valence top, to within 5 meV."]}, "run_times": {"this_property": ["Our DFT code, r²SCAN+rVV10 single point with band energies, 6 runs (12 atoms, 3×3×3 k-mesh): from 13 s (bands at 208 k-points) to 38 s (bands at 258 k-points) on 16 vCPUs, summing to 2.4 min.", "BoltzTraP2, band interpolation and Boltzmann transport (12 atoms, 6 bands, 767 irreducible k-points): 34 s on 4 vCPUs (AMD EPYC).", "Together these used 40 vCPU-minutes."]}}